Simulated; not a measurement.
{"formula": "CaAgZnAl", "space_group": "F-43m", "property": "plasma frequency and Fermi velocity", "method": {"name": "r²SCAN", "program": "The DFT code and BoltzTraP2 26.3.1", "known_error": "In our tests on 28 metals, its plasma frequencies missed the measured ones by 13% in the median and were mostly too high, most of all in the magnets Fe and FeSn, at 1.7 and 2.6 times the measured."}, "notes": ["BoltzTraP2 interpolated the bands from 220 irreducible k-points. The sums over the Fermi surface are at 300 K, without spin–orbit coupling. The plasma frequency is Drude's, unscreened. All electrons are taken to have one mean free path λ, which isn't calculated. Correlations that make electrons heavier are left out."], "structure": {"cell": {"a": 6.742}, "sites": [["Ca", "4a", 0, 0, 0], ["Ag", "4c", 0.25, 0.25, 0.25], ["Zn", "4d", 0.75, 0.75, 0.75], ["Al", "4b", 0.5, 0.5, 0.5]], "relaxed_in": "r²SCAN", "starting_structure": "a calculated one from the Alexandria database"}, "values": {"plasma_frequency_eV": 5.84, "rms_fermi_velocity_1e5_m_per_s": 8.88, "resistivity_times_mean_free_path_1e-16_ohm_m2": 13.5}, "ground_state": {"method": "r²SCAN", "program": "dft", "energy_above_hull_meV_per_atom": 111, "magnetic_order": "none"}, "notes_on_the_results": {"notes": ["On their own k-mesh, these sums have 0.32 states per eV and atom at the Fermi level."]}, "run_times": {"this_property": ["r²SCAN single point with band energies, 5 runs (4 atoms, 8×8×8 k-mesh): from 5 s (bands at 45 k-points) to 23 s (bands at 320 k-points) on 4 vCPUs, summing to 51 s.", "BoltzTraP2, band interpolation and Boltzmann transport, 3 runs (4 atoms, 4 bands): from 6 s (45 irreducible k-points) to 6 s (220 irreducible k-points) on 4 vCPUs (AMD EPYC), summing to 18 s.", "Together these used 4.6 vCPU-minutes."]}}